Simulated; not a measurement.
{"formula": "Na2TlAsCl6", "space_group": "R3", "property": "orbital make-up of the electronic states", "method": {"name": "r²SCAN+rVV10, with Löwdin's projections of the states", "program": "our DFT code", "known_error": "In our tests on 61 crystals, our DFT code and VASP agreed within 0.05 eV on a centre and 1 point on a share nine times in ten, but another choice of orbitals often changes a share by 10 to 60% of itself, and typically moves a centre by 0.1 eV, or by 0.3 for an early metal's d and 0.7 for a metal's p."}, "notes": ["Our DFT code projects the states on free atoms' orbitals, made orthogonal by Löwdin's method, and our own script averages over energy, so counts and shares are approximate.", "A shell's centre is the mean energy of the middle 80% of its filled states, over all its element's atoms, and its marks are the means around their 10% and 90% points. Its count includes its share of the bonds, so a formally empty shell has one too.", "Energies are from the valence-band top, and states are counted down to −17 eV. A shell may have gaps between its marks, so its centre is a mean and needn't be a level. Weight in a distant band can pull a mark far out, and the centre too.", "The shares of the highest filled and the lowest empty state are means over any states that are degenerate with them. Those within 0.3 eV can differ, since a flatter band nearby can outweigh that state.", "The rest of the states lies in shells that aren't named, such as most elements' outer s, or in no orbital, as between the atoms. Most metals' empty p shells aren't projected on, so their neighbours' counts and shares take in part of that weight.", "These states are calculated without spin–orbit coupling, which would split Tl 6p.", "The remaining notes are on the crystal's structure and ground state.", "Without spin–orbit coupling, the gap in r²SCAN+rVV10 of a halide of Tl or Pb is typically about 10% too narrow.", "With spin–orbit coupling a gap in r²SCAN+rVV10 is usually too narrow, so it needn't be nearer the real one than the gap without."], "structure": {"cell": {"a": 6.958, "c": 18.95}, "sites": [["Na", "3a", 0, 0, 0], ["Na", "3a", 0, 0, 0.4752], ["Tl", "3a", 0, 0, 0.1919], ["As", "3a", 0, 0, 0.6686], ["Cl", "9b", 0.0034, 0.311, 0.7427], ["Cl", "9b", 0.0553, 0.7532, 0.5881]], "relaxed_in": "r²SCAN+rVV10", "starting_structure": "a calculated one from the Alexandria database"}, "values": {"filled_shells": {"Tl 6s": {"electrons_per_atom": 1.9, "centre_eV": -3.34, "lower_mark_eV": -5.0, "upper_mark_eV": -0.6}, "Tl 6p": {"electrons_per_atom": 0.7, "centre_eV": null, "lower_mark_eV": null, "upper_mark_eV": -1.7}, "As 4s": {"electrons_per_atom": 2.0, "centre_eV": -9.37, "lower_mark_eV": -15.1, "upper_mark_eV": -0.6}, "As 4p": {"electrons_per_atom": 2.2, "centre_eV": null, "lower_mark_eV": null, "upper_mark_eV": -3.6}, "Cl 3p": {"electrons_per_atom": 5.5, "centre_eV": -2.29, "lower_mark_eV": -4.3, "upper_mark_eV": -1.2}}, "shares_within_0.3_eV_of_the_valence_band_top_percent": {"Cl 3p": 68, "Tl 6s": 17, "As 4s": 11, "Tl 6p": 1, "As 4p": 1, "the rest": 1}, "shares_within_0.3_eV_of_the_conduction_band_bottom_percent": {"As 4p": 51, "Cl 3p": 23, "Tl 6p": 15, "the rest": 11}, "shares_of_the_highest_filled_state_percent": {"Cl 3p": 67, "Tl 6s": 19, "As 4s": 11, "Tl 6p": 1, "the rest": 1}, "shares_of_the_lowest_empty_state_percent": {"As 4p": 49, "Cl 3p": 21, "Tl 6p": 19, "the rest": 12}}, "ground_state": {"method": "r²SCAN+rVV10", "program": "our DFT code", "energy_above_hull_meV_per_atom": 68, "magnetic_order": "none"}, "notes_on_the_results": {"notes": ["Part of Tl 6p lies far down, among the s bands, which pull its lower mark down to −14.9 eV, and can pull its centre too, which comes out at −5.09 eV, so neither is given as a value.", "Part of As 4p lies far down, among the s bands, which pull its lower mark down to −14.7 eV, and can pull its centre too, which comes out at −5.42 eV, so neither is given as a value."]}, "run_times": {"this_property": ["Our DFT code, r²SCAN+rVV10 single point with density of states (10 atoms, 5×5×5 k-mesh, 10×10×10 k-mesh for the density of states): 34 s on 16 vCPUs (Intel Xeon)."]}}